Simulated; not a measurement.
{"formula": "V4O5(AsO4)2", "space_group": "P1", "property": "effective masses", "method": {"name": "r²SCAN without spin–orbit coupling or phonons, as the bare bands' conductivity masses, averaged over each edge's carriers at 300 K", "program": "The DFT code and BoltzTraP2 26.3.1", "known_error": "We have no test on magnets or on bands as narrow as its holes', whose masses depend strongly on the functional, and whose real carriers often hop as small polarons."}, "notes": ["A carrier's mass is the harmonic mean over directions.", "The distance to the next band is the least at one k-point, among the states within 0.1 eV of the edge.", "The moments are held in their order, which a real crystal may have lost at 300 K. Another order, even of nearly the same energy, can halve or double a heavy mass.", "Values are capped at 50 mₑ. A heavier mass is only rough, and the interpolation's noise can make it far too light.", "The remaining notes are on the crystal's structure and ground state.", "r²SCAN can choose the wrong magnetic order, or give one to a crystal that really has none."], "caution": "Some of these results are doubtful; see the notes after them.", "values": {"electron_mass_mₑ": 2.7, "electron_masses_by_direction_mₑ": {"along [1−10]": 0.92, "at 18° from the normal to the ab plane": "over 50", "at 18° from [110]": "over 50"}, "electron_density_of_states_mass_mₑ": 6.9, "effective_density_of_conduction_states_at_300_K_per_cm3": 4.6e+20, "distance_to_the_next_conduction_band_of_its_spin_eV": 0.24, "hole_mass_mₑ": 33, "hole_masses_by_direction_mₑ": {"at 10° from [1−10]": 20, "at 10° from [110]": 30, "at 4° from the normal to the ab plane": "over 50"}, "hole_density_of_states_mass_mₑ": 13, "effective_density_of_valence_states_at_300_K_per_cm3": 1.1e+21, "distance_to_the_next_valence_band_of_its_spin_eV": 0.06}, "structure": {"cell": {"a": 4.938, "b": 4.955, "c": 8.803, "alpha": 79.54, "beta": 89.58, "gamma": 80.66}, "sites": [["V", "1a", 0, 0, 0], ["V", "1a", 0.1971, 0.1664, 0.3865], ["V", "1a", 0.4942, 0.2846, 0.7416], ["V", "1a", 0.7703, 0.8267, 0.3251], ["As", "1a", 0.5175, 0.4963, 0.0959], ["As", "1a", 0.952, 0.7339, 0.685], ["O", "1a", 0.0302, 0.039, 0.2126], ["O", "1a", 0.1922, 0.619, 0.0416], ["O", "1a", 0.2384, 0.1371, 0.895], ["O", "1a", 0.2866, 0.6481, 0.7305], ["O", "1a", 0.3799, 0.2028, 0.5835], ["O", "1a", 0.4669, 0.8062, 0.4063], ["O", "1a", 0.5186, 0.266, 0.2646], ["O", "1a", 0.6775, 0.7675, 0.1193], ["O", "1a", 0.6867, 0.326, 0.9636], ["O", "1a", 0.7923, 0.9296, 0.8109], ["O", "1a", 0.8051, 0.4628, 0.6663], ["O", "1a", 0.9364, 0.9455, 0.5045], ["O", "1a", 0.9975, 0.4849, 0.3652]], "relaxed_in": "r²SCAN", "starting_structure": "a calculated one from the Materials Project"}, "ground_state": {"method": "r²SCAN", "program": "dft", "energy_above_hull_meV_per_atom": 22, "magnetic_order": "antiferromagnetic", "kind_of_order_is_decided_in_this_method": false}, "notes_on_the_results": {"notes": ["Electrons: 0.92 mₑ along [1−10], 96 at 18° from the normal to the ab plane and 140 at 18° from [110], with a harmonic mean of 2.73. Their density-of-states mass, with all bands and valleys, is 6.93 mₑ. At the edge's own wavevector, the next band of its spin lies 0.48 eV higher. Among the states within 0.1 eV of the edge, that vertical distance falls to about 0.24 eV.", "Holes: 20.2 mₑ at 10° from [1−10], 29.7 at 10° from [110] and 130 at 4° from the normal to the ab plane, with a harmonic mean of 32.9. Their density-of-states mass, with all bands and valleys, is 12.7 mₑ. At the edge's own wavevector, the next band of its spin lies 0.25 eV lower. Among the states within 0.1 eV of the edge, that vertical distance falls to about 0.06 eV.", "The gap of these bands, 0.77 eV, is well under HSE06's, 2.82, but HSE06 can overstate the gaps of such compounds, so either may be the nearer.", "The magnetic cell is twice as large as the crystal's primitive cell. That folds the bands, so the next band can be the same one, brought from another wavevector.", "The remaining notes are on the crystal's structure and ground state.", "The magnetic order is undecided, since the lowest states are too close to rank with confidence.", "The gap depends on the order: in r²SCAN and on the same k-points, another state, with a net moment of 4.0 μB per formula unit, has a gap that is 0.09 eV narrower.", "Without a U, the gap in r²SCAN of a compound with moments on an open d shell can be several times too narrow."]}, "run_times": {"this_property": ["r²SCAN single point with band energies, 5 runs (38 atoms, 128 k-points, spin-polarised): from 2.2 min (bands at 74 k-points) to 5.8 min (bands at 320 k-points) on 16 vCPUs (AMD EPYC), summing to 22 min.", "BoltzTraP2, band interpolation and Boltzmann transport (38 atoms, 12 bands, 605 irreducible k-points): 8 s on 4 vCPUs (Intel Xeon).", "Together these used 6.0 vCPU-hours."]}}